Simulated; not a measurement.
{"formula": "SrRh2B2", "space_group": "Fddd", "property": "Seebeck coefficient against doping and temperature", "of": {"carriers": "holes"}, "method": {"name": "Boltzmann equation at a constant relaxation time, on HSE06's bands with spin–orbit coupling, as our own script fitted them to its levels and r²SCAN's", "program": "The DFT code and BoltzTraP2 26.3.1", "known_error": "In our tests on five undoped semimetals at 300 K, it had the wrong sign in two, and missed the measured coefficients by 8 to 79 μV/K, while it gave another, Fe₂VAl, a false gap of about 1 eV. In later tests with the DFT code on ScAs and WSi₂, whose bands overlap by over 1 eV, it had the right signs, and missed their small coefficients by up to 7 μV/K. Our only test on a doped crystal whose bands overlap by over 0.1 eV in r²SCAN was Cu₃SbSe₄, which is really a semiconductor, and there it missed measured coefficients by up to 370 μV/K."}, "notes": ["BoltzTraP2 interpolated the bands from 839 k-points that symmetry leaves distinct, and misses further points near the edges by about 7 meV.", "Each mass is that of one parabolic band with as many holes and the same conductivity or Seebeck coefficient. Those are of the holes alone, and count the undoped crystal's own among them.", "The values without an axis are for grains of all orientations side by side.", "While one sign of carrier conducts, the coefficient depends on how the relaxation time changes with energy, and not on its length. The second set of values has scattering in proportion to the density of states, which in doped crystals missed measurements by more, nearly always falling short, and sometimes had the wrong sign. Among undoped semimetals it had the measured sign in CoSi, NbP, NbAs, TaAs and ScAs, but on r²SCAN's bands not in Fe₂VAl.", "Doping only moves the Fermi level in the static crystal's bands, which is crude at 10²¹ per cm³. Phonon drag and polarons are left out, and whether the crystal can be so doped or so heated isn't calculated."], "caution": "Some of these results are doubtful; see the notes after them.", "structure": {"origin_choice": 2, "cell": {"a": 6.033, "b": 9.398, "c": 10.639}, "sites": [["Sr", "8a", 0.125, 0.125, 0.125], ["Rh", "16g", 0.125, 0.125, 0.4943], ["B", "16f", 0.125, 0.4533, 0.125]], "relaxed_in": "r²SCAN", "starting_structure": "a measured one from the Crystallography Open Database"}, "values": {"net_doping_per_cm3": [1e+18, 1e+19, 1e+20, 1e+21], "seebeck_coefficient_microvolt_per_K": {"300 K": [8, 8, 8, 15], "600 K": [14, 14, 16, 34], "900 K": [18, 19, 22, 45]}, "seebeck_coefficient_with_scattering_by_density_of_states_microvolt_per_K": {"300 K": [-4, -4, -3, 13], "600 K": [-5, -4, -2, 22], "900 K": [-1, -1, 2, 25]}, "seebeck_coefficient_by_axis_microvolt_per_K": {"a": {"300 K": [-12, -12, -13, -17], "600 K": [-25, -25, -25, -20], "900 K": [-36, -36, -35, -24]}, "b": {"300 K": [17, 17, 18, 23], "600 K": [33, 33, 35, 46], "900 K": [45, 45, 47, 60]}, "c": {"300 K": [49, 49, 50, 44], "600 K": [79, 79, 82, 83], "900 K": [93, 94, 97, 104]}}, "conductivity_over_relaxation_time_1e18_per_ohm_m_s": {"300 K": [78, 78, 79, 90], "600 K": [81, 81, 82, 96], "900 K": [87, 87, 88, 100]}, "conductivity_over_relaxation_time_by_axis_1e18_per_ohm_m_s": {"a": {"300 K": [110, 110, 110, 87], "600 K": [110, 110, 110, 92], "900 K": [110, 110, 110, 98]}, "b": {"300 K": [88, 88, 90, 120], "600 K": [91, 92, 94, 120], "900 K": [99, 99, 100, 130]}, "c": {"300 K": [34, 35, 37, 68], "600 K": [40, 40, 42, 74], "900 K": [49, 49, 51, 81]}}, "undoped_seebeck_coefficient_microvolt_per_K": {"300 K": 8, "600 K": 14, "900 K": 18}, "undoped_seebeck_coefficient_with_scattering_by_density_of_states_microvolt_per_K": {"300 K": -4, "600 K": -5, "900 K": -1}, "undoped_seebeck_coefficient_by_axis_microvolt_per_K": {"a": {"300 K": -12, "600 K": -25, "900 K": -36}, "b": {"300 K": 17, "600 K": 33, "900 K": 45}, "c": {"300 K": 49, "600 K": 79, "900 K": 93}}, "undoped_conductivity_over_relaxation_time_1e18_per_ohm_m_s": {"300 K": 78, "600 K": 81, "900 K": 87}, "undoped_conductivity_over_relaxation_time_by_axis_1e18_per_ohm_m_s": {"a": {"300 K": 110, "600 K": 110, "900 K": 110}, "b": {"300 K": 88, "600 K": 91, "900 K": 99}, "c": {"300 K": 34, "600 K": 40, "900 K": 49}}, "undoped_carriers_of_each_sign_per_cm3": {"300 K": 5e+20, "600 K": 5.7e+20, "900 K": 6.7e+20}, "fermi_level_below_the_valence_band_top_eV": {"300 K": [0.17, 0.17, 0.18, 0.27], "600 K": [0.16, 0.16, 0.17, 0.27], "900 K": [0.16, 0.16, 0.17, 0.26]}, "conductivity_mass_in_electron_masses": {"300 K": [0.34, 0.34, 0.35, 0.43], "600 K": [0.38, 0.38, 0.38, 0.44], "900 K": [0.41, 0.41, 0.41, 0.46]}, "seebeck_mass_in_electron_masses": {"300 K": [1.2, 1.2, 1.2, 1.3], "600 K": [1.3, 1.3, 1.3, 1.4], "900 K": [1.3, 1.3, 1.3, 1.4]}, "highest_power_factor_over_relaxation_time_1e10_W_per_m_K2_s": {"300 K": 2.1, "600 K": 11, "900 K": 20}, "doping_at_that_power_factor_per_cm3": {"300 K": 1e+21, "600 K": 1e+21, "900 K": 1e+21}, "seebeck_coefficient_at_that_power_factor_microvolt_per_K": {"300 K": 15, "600 K": 34, "900 K": 45}, "overlap_of_these_bands_eV": 0.39}, "ground_state": {"method": "r²SCAN", "program": "dft", "energy_above_hull_meV_per_atom": 0, "magnetic_order": "none"}, "notes_on_the_results": {"notes": ["The bands are r²SCAN's, corrected by a fit to HSE06's own levels at 60 k-points. Near the edges the fit misses a point that is left out of it by about 14 meV, on average.", "The bands have an overlap of 0.39 eV, against an overlap of 0.44 eV in r²SCAN with spin–orbit coupling. A narrow gap or an overlap can change much with the method, and these results with it. HSE06 was made self-consistent on a thin k-mesh, which can widen a narrow gap by about 0.05 eV.", "Within 0.3 eV of their top, the valence bands have maxima at a point near k = (0.13, 0.44, 0.18) (8 valleys). Here k is in the reciprocal axes of the conventional cell. Near the conduction band's bottom the fit misses one of HSE06's own levels by 39 meV. Valleys with a barrier of under 15 meV between them count as one.", "If the real crystal has a gap, even HSE06 may leave it too narrow or closed, since the structure was relaxed without one, which can move the bonds that set it.", "The undoped crystal's own electrons and holes change the coefficient by 10 μV/K or more up to 10²¹ per cm³ at 300 K, up to 10²¹ at 600 K and up to 10²¹ at 900 K, and the second set's often at heavier doping and lower temperature too. Those values hang on the overlap, and on giving electrons and holes the same relaxation time.", "The undoped values hang on the overlap, and the coefficient above all on the assumption that electrons and holes have the same relaxation time. At 300, 600 and 900 K the two sets disagree even in its sign, so the bands alone don't settle it.", "The highest power factor is sought among the dopings of 10¹⁷ to 10²¹ per cm³ that give the coefficient the carriers' own sign, and leave the Fermi level within 0.5 eV of the overlap. At 300, 600 and 900 K it is still rising at one of those limits. At 300, 600 and 900 K its coefficient is under 100 μV/K in size, so the carriers' own conduction of heat would leave a poor thermoelectric.", "The remaining notes are on the crystal's structure and ground state.", "Learned potentials relaxed some other structures of this formula and put them higher, and DFT didn't calculate them, so one may still be lower."]}, "run_times": {"this_property": ["r²SCAN+SOC single point with band energies, 12 runs (10 atoms, 360 k-points): from 14 s (bands at 8 k-points) to 40 s (bands at 131 k-points) on 16 vCPUs (AMD EPYC), summing to 5.2 min.", "Gaussian-process model of a hybrid's correction to the bands, 4 runs: 1 to 3 s each on 4 vCPUs (AMD EPYC), summing to 8 s.", "HSE06+SOC single point with band energies, 3 runs (10 atoms, 3×3×3 k-mesh, light settings): from 4.5 min (bands at 16 k-points) to 6.1 min (bands at 20 k-points) on 16 vCPUs (AMD EPYC), summing to 15 min.", "BoltzTraP2, band interpolation and Boltzmann transport (10 atoms, 7 bands, 839 irreducible k-points): 29 s on 4 vCPUs (AMD EPYC).", "BoltzTraP2, band interpolation and search for valleys (10 atoms, 7 bands, 839 irreducible k-points): 26 s on 4 vCPUs (AMD EPYC).", "Together these used 5.5 vCPU-hours."]}}